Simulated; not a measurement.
{"formula": "BaSnO3", "space_group": "Pm-3m", "property": "relaxed structure and ground state", "method": {"name": "r²SCAN", "program": "VASP 6.6.1", "in_general": "The crystal is relaxed with density functional theory in VASP, a plane-wave PAW code, using r²SCAN, a meta-GGA functional, with spin. DFT starts from a learned potential's guess (PET-MAD or PET-OMat) where that lies near the starting structure, and from the starting structure too where the guess goes far. A few collinear magnetic orders are tried wherever a moment survives, and the relaxation keeps the starting symmetry unless such an order lowers it. All this is at 0 K, for perfectly ordered crystals, without zero-point energy, spin–orbit coupling, a Hubbard U or long-range dispersion forces. VASP gives the energies, forces and stresses, and our own optimiser moves the atoms and the cell, with the stress corrected for the finite cutoff."}, "values": {"volume_Å3_per_atom": 14.12, "density_g_per_cm3": 7.15, "formation_energy_eV_per_atom": -2.462, "cohesive_energy_eV_per_atom": 5.2, "band_gap_eV": 1.51, "least_direct_gap_eV": 2.0, "magnetic_order": "none"}, "structure": {"cell": {"a": 4.133}, "sites": [["Ba", "1a", 0, 0, 0], ["Sn", "1b", 0.5, 0.5, 0.5], ["O", "3c", 0, 0.5, 0.5]], "relaxed_in": "r²SCAN", "starting_structure": "a measured one from the Crystallography Open Database", "before_relaxation": {"space_group": "Pm-3m", "cell": {"a": 4.108}, "sites": [["Ba", "1a", 0, 0, 0], ["Sn", "1b", 0.5, 0.5, 0.5], ["O", "3c", 0, 0.5, 0.5]]}}, "measured": ["Measured at an unlisted temperature: a = 4.108 Å (Megaw, Proceedings of the Physical Society, London 58, 133, 1946; COD 1538370). Cells that old were often given in kX units, and so may be 0.2% too short. The relaxed volume is 1.8% larger."], "notes_on_the_results": {"notes": ["Relaxed BaSnO₃: space group Pm-3m, 5 atoms in the primitive cell, 14.12 Å³ per atom, 7.15 g/cm³", "Neighbours: Ba has 12 O at 2.92 Å [BaO₁₂ cuboctahedron]. Sn has 6 O at 2.07 Å [SnO₆ octahedron]. O has 2 Sn at 2.07 Å (180° apart) and 4 Ba at 2.92 Å. The shortest Ba–Sn distance is 3.58 Å.", "Formation energy: −2.462 eV per atom, from bcc Ba (space group Im-3m), grey Sn (space group Fd-3m) and O₂ molecules.", "Magnetism: no moments survive from a start with parallel spins.", "Band gap (r²SCAN): 1.51 eV, indirect, from R to Γ. The least direct gap is 2.00 eV, at Γ."]}, "run_times": {"this_calculation": ["VASP, r²SCAN single point, 2 runs (5 atoms): 25 s (7×7×7 k-mesh) and 36 s (5×5×5 k-mesh, spin-polarised, light settings) on 4 vCPUs (AMD EPYC).", "The learned potential PET-OMat, finite-difference Hessian to precondition DFT's relaxation (5 atoms): 8 s on 4 vCPUs (AMD EPYC).", "VASP, r²SCAN relaxation (5 atoms, 5×5×5 k-mesh, 2 steps): 39 s on 4 vCPUs (AMD EPYC).", "VASP, r²SCAN single point with band energies (5 atoms, 128 k-points, bands at 53 k-points): 43 s on 4 vCPUs (AMD EPYC).", "Together these used 10 vCPU-minutes."]}}